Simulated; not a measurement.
{"formula": "CeAuIn", "space_group": "P-62m", "property": "magnetic ground state among collinear orders", "method": {"name": "r²SCAN", "program": "dft", "known_error": "On compounds of Ce, Yb and the actinides in our tests, it told rightly whether a magnet has a net moment or is an antiferromagnet in 29 of 41, and gave moments to 30 of 43 that have no magnetic order."}, "notes": ["The moments are spins alone, and a site's is that within a sphere whose radius is about 0.4 of its atom's shortest bond.", "The values with spin–orbit coupling rest on a further run, with no atom moved and the spins started along c. All the others leave it out. A small change in Ce's spin doesn't show that the coupling matters little.", "The polarisation is averaged over about 0.1 eV.", "r²SCAN leaves the 4f electron of trivalent Ce at the Fermi level, which can make an insulator a metal. A partly filled 4f shell has several states in r²SCAN, and a calculation can end in one that is up to 0.1 eV per atom above the lowest.", "r²SCAN can give a metal moments that are too large, or that the real one lacks, and can choose the wrong order.", "The moment on Ce is the spin alone, without the orbital moment, which opposes the spin and is usually larger."], "caution": "Some of these results are doubtful; see the notes after them.", "values": {"magnetic_order": "ferromagnetic", "kind_of_order_is_decided_in_this_method": false, "net_moment_μB_per_formula_unit": 1.16, "magnetisation_T": 0.18, "site_moments_μB": {"Ce": 1.04}, "spin_polarisation_at_fermi_level_percent": 11, "with_spin_orbit": {"sizes_of_spin_moments_μB": {"Ce": 1.0}, "net_spin_moment_μB_per_formula_unit": 1.06}, "without_it_on_the_same_k_points": {"sizes_of_spin_moments_μB": {"Ce": 1.02}, "net_spin_moment_μB_per_formula_unit": 1.07}, "list_of_orders": [{"order": "spins opposed in 1/3 of the Ce–Ce pairs at 4.05 Å, all at 4.27 Å and 2/3 at 5.58 Å", "energy_meV_per_magnetic_atom": -28}, {"order": "parallel spins", "energy_meV_per_magnetic_atom": 0}, {"order": "spins opposed in 2/3 of the Ce–Ce pairs at 4.05 Å, none at 4.27 Å and 2/3 at 5.58 Å", "energy_meV_per_magnetic_atom": 2.9}, {"order": "spins opposed in 2/3 of the Ce–Ce pairs at 4.05 Å, all at 4.27 Å and none at 5.58 Å", "energy_meV_per_magnetic_atom": 9.9}]}, "structure": {"cell": {"a": 7.766, "c": 4.269}, "sites": [["Ce", "3f", 0.4146, 0, 0], ["Au", "1a", 0, 0, 0], ["Au", "2d", "1/3", "2/3", 0.5], ["In", "3g", 0.7523, 0, 0.5]], "relaxed_in": "r²SCAN", "starting_structure": "a measured one from the Crystallography Open Database"}, "ground_state": {"method": "r²SCAN", "program": "dft", "energy_above_hull_meV_per_atom": 0}, "notes_on_the_results": {"notes": ["By their coarse meshes of k-points, the list's energies can be several meV off.", "One compound that might be among its lowest competing phases, Ce₂Au₃In₅ (space group Pnma, with 80 atoms in its primitive cell), went uncalculated, so the energy above the hull may be too low.", "The magnetic order is undecided, since the lowest states are too close to rank with confidence. One of them has opposed spins and no net moment, and the values are for another.", "This is the lowest state found from nine collinear starts. The list's distances and energies, per Ce, are from rougher runs with fewer k-points, on the structure relaxed from parallel spins. With the full k-points, and relaxed only where that promised a gain, the best other state lies 0.1 meV per Ce higher. The list leaves out further states, from +10.2 up.", "The rougher runs and the final ones disagree by far more than their k-points explain, so they probably reached different fillings of the orbitals. So the differences from parallel spins in the list aren't couplings of the spins, and the order is in doubt."]}}